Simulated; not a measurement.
{"formula": "WO3", "space_group": "P-1", "property": "electric field gradients and quadrupole couplings", "method": {"name": "r²SCAN", "program": "dft", "known_error": "In our tests on 74 crystals, 83 quadrupole couplings of various elements lay typically 10% from the measured ones, and within 25% four times in five, though small ones can be far off."}, "notes": ["The gradients are for atoms at rest. Vzz is the tensor's principal value of largest size. A coupling is the size of eQVzz/h, for the isotope's tabulated quadrupole moment Q (Stone, IAEA, INDC(NDS)-0833, 2021). A site's number counts its element's sites in the structure's order.", "Spin–orbit coupling is left out, which can move the gradients at and beside W. In our tests it moved some heavy elements' by next to nothing, and Bi's in Bi₂Se₃ by over half.", "We haven't compared a gradient at W1, W2, W3 and W4 with measurement, so the known error doesn't cover it.", "The remaining notes are on the crystal's structure and ground state.", "The gap in r²SCAN is typically 20 to 30% too narrow, by our tests."], "structure": {"cell": {"a": 7.361, "b": 7.525, "c": 7.734, "alpha": 89.02, "beta": 89.31, "gamma": 89.33}, "sites": [["W", "2i", 0.2429, 0.022, 0.284], ["W", "2i", 0.2488, 0.5244, 0.2167], ["W", "2i", 0.2514, 0.5292, 0.7192], ["W", "2i", 0.257, 0.0267, 0.7815], ["O", "2i", -0.0001, 0.9667, 0.2828], ["O", "2i", 0.0019, 0.4663, 0.7805], ["O", "2i", 0.2178, 0.5351, 0.4947], ["O", "2i", 0.2154, 0.0342, 1.0052], ["O", "2i", 0.2169, 0.2586, 0.276], ["O", "2i", 0.214, 0.7588, 0.7693], ["O", "2i", 0.2855, 0.7589, 0.2246], ["O", "2i", 0.2835, 0.2585, 0.731], ["O", "2i", 0.2823, 0.488, 0.9947], ["O", "2i", 0.2843, 0.9871, 0.5054], ["O", "2i", 0.4979, 0.4655, 0.282], ["O", "2i", 0.4996, 0.0331, 0.2153]], "relaxed_in": "r²SCAN", "starting_structure": "a measured one from the Crystallography Open Database"}, "values": {"sites": {"W1": {"Vzz_1e21_V_per_m2": 16.0, "asymmetry": 0.69}, "W2": {"Vzz_1e21_V_per_m2": 15.7, "asymmetry": 0.6}, "W3": {"Vzz_1e21_V_per_m2": 15.4, "asymmetry": 0.44}, "W4": {"Vzz_1e21_V_per_m2": 15.4, "asymmetry": 0.53}, "O1": {"Vzz_1e21_V_per_m2": 5.24, "asymmetry": 0.06, "Vzz_axis": "at 19° to its shortest bond (to W)", "isotope": "17O", "quadrupole_coupling_size_MHz": 3.24, "highest_NQR_line_MHz": 0.971}, "O2": {"Vzz_1e21_V_per_m2": 5.1, "asymmetry": 0.12, "Vzz_axis": "along a (towards a neighbouring W)", "isotope": "17O", "quadrupole_coupling_size_MHz": 3.15, "highest_NQR_line_MHz": 0.943}, "O3": {"Vzz_1e21_V_per_m2": 2.24, "asymmetry": 0.3, "Vzz_axis": "at 17° to its shortest bond (to W)", "isotope": "17O", "quadrupole_coupling_size_MHz": 1.39, "highest_NQR_line_MHz": 0.41}, "O4": {"Vzz_1e21_V_per_m2": 2.3, "asymmetry": 0.25, "Vzz_axis": "at 21° to its shortest bond (to W)", "isotope": "17O", "quadrupole_coupling_size_MHz": 1.43, "highest_NQR_line_MHz": 0.423}, "O5": {"Vzz_1e21_V_per_m2": 3.59, "asymmetry": 0.45, "Vzz_axis": "along b (towards a neighbouring W)", "isotope": "17O", "quadrupole_coupling_size_MHz": 2.22, "highest_NQR_line_MHz": 0.642}, "O6": {"Vzz_1e21_V_per_m2": 4.15, "asymmetry": 0.35, "Vzz_axis": "at 24° to its shortest bond (to W)", "isotope": "17O", "quadrupole_coupling_size_MHz": 2.57, "highest_NQR_line_MHz": 0.753}, "O7": {"Vzz_1e21_V_per_m2": 3.78, "asymmetry": 0.26, "Vzz_axis": "at 18° to its shortest bond (to W)", "isotope": "17O", "quadrupole_coupling_size_MHz": 2.34, "highest_NQR_line_MHz": 0.693}, "O8": {"Vzz_1e21_V_per_m2": 3.92, "asymmetry": 0.54, "Vzz_axis": "at 19° to its shortest bond (to W)", "isotope": "17O", "quadrupole_coupling_size_MHz": 2.42, "highest_NQR_line_MHz": 0.692}, "O9": {"Vzz_1e21_V_per_m2": 2.55, "asymmetry": 0.21, "Vzz_axis": "at 26° to its shortest bond (to W)", "isotope": "17O", "quadrupole_coupling_size_MHz": 1.58, "highest_NQR_line_MHz": 0.47}, "O10": {"Vzz_1e21_V_per_m2": 2.59, "asymmetry": 0.25, "Vzz_axis": "at 28° to its shortest bond (to W)", "isotope": "17O", "quadrupole_coupling_size_MHz": 1.6, "highest_NQR_line_MHz": 0.475}, "O11": {"Vzz_1e21_V_per_m2": 5.08, "asymmetry": 0.12, "Vzz_axis": "along a (towards a neighbouring W)", "isotope": "17O", "quadrupole_coupling_size_MHz": 3.15, "highest_NQR_line_MHz": 0.941}, "O12": {"Vzz_1e21_V_per_m2": 5.3, "asymmetry": 0.07, "Vzz_axis": "at 20° to its shortest bond (to W)", "isotope": "17O", "quadrupole_coupling_size_MHz": 3.28, "highest_NQR_line_MHz": 0.983}}}, "ground_state": {"method": "r²SCAN", "program": "dft", "energy_above_hull_meV_per_atom": 0, "magnetic_order": "none"}, "notes_on_the_results": {"notes": ["By Löwdin's projections, O1's p orbital along the axis of Vzz holds 1.54 electrons, and the two across it 1.67 each on average; O12's p orbital along the axis of Vzz holds 1.54 electrons, and the two across it 1.67 each on average; O2's p orbital along the axis of Vzz holds 1.55 electrons, and the two across it 1.67 each on average. These counts move charge from anions to cations, so they compare only between sites with like neighbours, and to about 0.03 electron. In our tests an imbalance of under 0.2 electron followed the gradient poorly."]}, "run_times": {"this_property": ["r²SCAN single point with electric field gradients (32 atoms, 96 k-points): 17 s on 16 vCPUs (AMD EPYC).", "r²SCAN single point (32 atoms, 96 k-points): 21 s on 16 vCPUs (AMD EPYC).", "Together these used 10 vCPU-minutes."]}}